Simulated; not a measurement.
{"formula": "In6Se7", "space_group": "P2_1/m", "property": "point defect", "of": {"defect": "Br on Se's site", "site": ["Se", "2e", 0.8303, 0.25, 0.9674]}, "method": {"name": "r²SCAN+rVV10 supercell at one k-point, searched from several starting structures in PBEsol, corrected for its size, and set against HSE06's band edges", "program": "VASP 6.6.1, with our DFT code for the band edges and the permittivity, and pydefect 0.10.1 for the correction", "known_error": "Twenty donors' levels were 0.15 eV from measured ones on average, but the seven deeper than 0.1 eV were 0.4 off and the worst 1.4; formation energies were 0.5 eV off for Schottky and Frenkel pairs, nearly all in halides, and a like calculation of neutral oxygen vacancies was 0.8 eV off; those tests had no host whose gap r²SCAN closes."}, "notes": ["Br₂ is taken as no richer than at 1000 K and 1 bar, and all else is at 0 K."], "caution": "Some of these results are doubtful; see the notes after them.", "values": {"host_band_gap_eV": 0.31, "stable_charges": [1, 0], "further_charges_may_be_stable": true, "transition_levels": [{"charges": "+1/0", "above_valence_band_eV": 0.3, "below_conduction_band_eV": 0.0, "kind": "shallow donor"}], "formation_energy_with_fermi_level_at_valence_band_top_eV": {"+1": 0.06, "0": 0.36}, "formation_energy_with_fermi_level_in_mid_gap_eV": 0.21, "growth_for_these_energies": {"favours_the_defect": "most", "chemical_potentials_from_elements_at_0_K_eV": {"Br": -1.23, "Se": -0.75}, "in_equilibrium_with": ["the phases into which the crystal would decompose, in its place", "solid InSe from the Materials Project", "solid InSeBr (structure by analogy)"]}}, "structure": {"cell": {"a": 9.465, "b": 4.065, "c": 17.705, "beta": 100.79}, "sites": [["In", "2e", 0.0172, 0.25, 0.1048], ["In", "2e", 0.0679, 0.25, 0.6253], ["In", "2e", 0.328, 0.25, 0.967], ["In", "2e", 0.4709, 0.25, 0.7725], ["In", "2e", 0.6471, 0.25, 0.4529], ["In", "2e", 0.8187, 0.25, 0.6873], ["Se", "2e", 0.1218, 0.25, 0.8412], ["Se", "2e", 0.1637, 0.25, 0.4938], ["Se", "2e", 0.2429, 0.25, 0.2262], ["Se", "2e", 0.5307, 0.25, 0.0933], ["Se", "2e", 0.5559, 0.25, 0.5926], ["Se", "2e", 0.7539, 0.25, 0.3192], ["Se", "2e", 0.8303, 0.25, 0.9674]], "relaxed_in": "r²SCAN+rVV10", "starting_structure": "a calculated one from the Materials Project"}, "ground_state": {"method": "r²SCAN+rVV10", "program": "our DFT code", "energy_above_hull_meV_per_atom": 16, "magnetic_order": "none"}, "notes_on_the_results": {"notes": ["Charges from +1 to −3 were calculated, in a supercell of 78 atoms whose images lie 9.5 Å apart. There, at one mean-value k-point, away from Γ, VASP relaxed 19 defect structures with PBEsol, and then, with r²SCAN+rVV10, the best at each charge that the defect held. A relaxation stops, often at its first step in the second functional, once it is predicted to gain under 4 meV more in the first or 8 meV in the second, and that gain is counted. One that runs out of steps may have up to 50 meV left. The size correction (after Kumagai and Oba) uses a static permittivity of 24 to 55 by axis, from our DFT code's perturbation theory with r²SCAN. That functional gives this crystal a direct gap of only 0.06 eV, so the permittivity is a rough one, from a coarse k-mesh that avoids the points of high symmetry. Of three sites it is on the one that is lowest at a charge of +1, by 0.02 and 0.29 eV in PBEsol. Its other charges were started only there, and on another site its levels may differ. Of the seven sites that Se has, only three were calculated.", "Aligned by the mean electrostatic potential, HSE06's valence-band top lies 0.14 eV below r²SCAN+rVV10's, and its conduction-band bottom 0.14 eV above r²SCAN+rVV10's, whose gap is 0.03 eV with the supercell's settings. Since its bands meet or nearly do, r²SCAN+rVV10's edges needn't be the same states as HSE06's, so whatever rests on them is rough. Unless it is said below, a deep level stays put while those edges move, so its depth changes by that edge's shift.", "The level (+1/0) is shallow: no deeper state of its electron was found by a search that began in PBEsol, and a hydrogen-like model with a calculated band mass of 0.28 free-electron masses binds it by under 0.01 eV.", "At a charge of +1, it has 5 In at 3.03 to 3.07 Å, where Se had 5 In at 2.73 to 2.92 Å.", "These energies put the crystal 16 meV per atom above its competing phases of other formulas, which is within the functional's error, so it is taken as level with them, which narrows the chemical potentials' range or fixes them.", "At a charge of −1 the extra electrons spread widely from each of the search's usual starting structures that settled in PBEsol, whose conduction band lies too low. So four distorted starting structures were relaxed again at a k-point where that band lies 0.38 eV higher. None gave a settled structure with those electrons localised in the gap. A DX centre isn't ruled out.", "With the Fermi level at the valence-band top, the formation energy is 1.34 eV at a charge of −1. By these runs that charge is never stable, and in a larger cell the defect may not keep it.", "With so narrow a gap in r²SCAN the bands are far from parabolic, so the band mass is rough, and so is a shallow level's depth. Only the nearest neighbours are listed, so longer bonds may be left out.", "The remaining notes are on the crystal's structure and ground state.", "The ground state's bands, in r²SCAN+rVV10, touch or overlap only slightly, and that functional can close a real gap."]}, "run_times": {"this_property": ["Our DFT code, r²SCAN single point (26 atoms, 16 k-points): 12 s on 4 vCPUs (AMD EPYC 9R05).", "Our DFT code, r²SCAN single point (26 atoms, 60 k-points): 17 s on 16 vCPUs (AMD EPYC).", "Our DFT code, r²SCAN single point with band energies, 4 runs (26 atoms): from 14 s (36 k-points, bands at 22 k-points) to 46 s (36 k-points, bands at 113 k-points) on 16 vCPUs (AMD EPYC), summing to 98 s.", "Our DFT code, HSE06 single point with band energies, 2 runs (26 atoms, 18 k-points): 5.1 min (bands at 5 k-points) and 6.7 min (bands at 2 k-points) on 32 vCPUs (AMD EPYC).", "Our DFT code, r²SCAN DFPT permittivity and Born charges with their ground state (26 atoms, 18 k-points): 13 min on 16 vCPUs (AMD EPYC).", "Our DFT code, r²SCAN DFPT Γ-point phonons with their ground state (26 atoms, 18 k-points): 97 min on 16 vCPUs (AMD EPYC).", "pydefect, finite-size charge corrections, 18 runs: 2 to 3 s each on 4 vCPUs (AMD EPYC), summing to 43 s.", "Its runs, timed or not, include those on the perfect crystal, and any on an element, but not those behind its hull of competing phases."]}}